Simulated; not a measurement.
{"formula": "Sr(NO3)2", "space_group": "Fdd2", "property": "Pockels effect", "method": {"name": "r²SCAN perturbation theory for χ⁽²⁾, the Raman tensors, the Born charges and the vibrations at Γ, in a clamped cell at 0 K and at low optical frequency", "program": "The DFT code, with our own scripts for combining those by Veithen, Gonze and Ghosez's formula", "known_error": "The error of these figures isn't known, since our tests against measurement counted no such run."}, "notes": ["The remaining notes are on the crystal's structure and ground state.", "The gap in r²SCAN is typically 20 to 30% too narrow, by our tests."], "caution": "Some of these results are doubtful; see the notes after them.", "values": {"largest_r_pm_per_V": null, "largest_n3r_pm_per_V": null, "largest_n3r_over_the_permittivity_along_the_field_pm_per_V": null}, "structure": {"cell": {"a": 11.276, "b": 12.289, "c": 6.965}, "sites": [["Sr", "8a", 0, 0, 0], ["N", "16b", 0.0265, 0.215, 0.6307], ["O", "16b", 0.0186, 0.3642, 0.2162], ["O", "16b", 0.0352, 0.1994, 0.1182], ["O", "16b", 0.1235, 0.4601, 0.8096]], "relaxed_in": "r²SCAN", "starting_structure": "a calculated one from the Alexandria database"}, "ground_state": {"method": "r²SCAN", "program": "dft", "energy_above_hull_meV_per_atom": 29, "magnetic_order": "none"}, "notes_on_the_results": {"notes": ["This run failed a check, so its figures are only in these notes, as calculated, and aren't given as values. The polar vibrations' springs are so weak, above all that of the one at 48 cm⁻¹, that an error of 0.06 eV/Å² in the force constants could change the result by more than a quarter. That vibration's kinetic energy is 79% O and 19% Sr.", "The electrons' response keeps r²SCAN's own gap, which is about 3.9 eV on its k-mesh, though a mesh can miss the band edges. The cell is clamped, as above its acoustic resonances, so the part that a piezoelectric strain adds is left out.", "r in pm/V, with its electrons' and its ions' parts in brackets, and x, y and z along a, b and c: r₄₂ = +3.41 (−0.25, +3.66), r₃₃ = −2.50 (−0.51, −1.98), r₅₁ = −2.41 (+0.52, −2.93), r₂₃ = +1.17 (−0.21, +1.38), r₁₃ = +0.10 (+0.44, −0.33), and symmetry gives the rest.", "The largest coefficient for any polarisation of the light and direction of the field is 3.50 pm/V, for light polarised at θ = 41° from z and φ = 90° from x, and a field at θ = 75° from z and φ = −90° from x. The clamped permittivity along that field is 7.08.", "Of that coefficient, taken as positive, the electrons give −0.13 pm/V and the ions +3.64. The ions' largest parts come from the vibrations at 48 cm⁻¹ (+4.18 pm/V, with its kinetic energy 79% on O and 19% on Sr) and 80 cm⁻¹ (−0.78 pm/V, with 88% on O). An assumed error of 0.06 eV/Å² in the force constants could change the largest r by about 1.76 pm/V.", "The electrons' refractive index n at low frequency is 1.616 for light polarised along a, 1.606 along b and 1.479 along c. A field E changes the refractive index n by −n³rE/2.", "The product n³r reaches 12.7 pm/V, for about the same light and field as r.", "The ratio of n³r to the clamped permittivity along the field reaches 1.81 pm/V, for light polarised at θ = 38° from z and φ = 90° from x, and a field at θ = 54° from z and φ = −90° from x. There n is 1.524, the clamped permittivity is 6.51, and r is 3.33 pm/V, of which the electrons give +0.04 pm/V and the ions +3.30. The ions' largest parts come from the vibrations at 48 cm⁻¹ (+3.46 pm/V, with its kinetic energy 79% on O and 19% on Sr) and 80 cm⁻¹ (−0.64 pm/V, with 88% on O). An assumed error of 0.06 eV/Å² in the force constants could change the r in the largest n³r over the permittivity by about 1.51 pm/V.", "The remaining notes are on the crystal's structure and ground state.", "The crystal lies 29 meV per atom above another structure of this formula, a measured one (COD 9011344) in space group Pa-3."]}, "run_times": {"this_property": ["r²SCAN DFPT Raman tensors and χ⁽²⁾ with their ground state (18 atoms, 3×3×3 k-mesh, further k-points of its own for the field's response): 37 s on 16 vCPUs (Intel Xeon).", "r²SCAN DFPT Γ-point phonons, permittivity and Born charges with their ground state (18 atoms, 45 k-points, further k-points of its own for the field's response): 26 s on 16 vCPUs (AMD EPYC).", "Together these used 17 vCPU-minutes."]}}